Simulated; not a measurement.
{"material": "amorphous In₂O₃", "defect": "N in place of O", "method": "These results are calculated by density functional theory, in the hybrid HSE06 unless a key names another functional. The film is modelled by 6 periodic cells, with no surface, which were chosen from 8 for a low energy and a wide gap. First the learned potential PET-MAD-S 1.6 quenched them from the melt at about 60 K/ps, with springs to keep hot anions from pairing. r²SCAN then aged each by keeping whichever of over 100 local disturbances lowered it, and r²SCAN+rVV10 relaxed it to zero stress. Plain r²SCAN then relaxed its atoms once more. Each site is a random O atom of a cell. The film only relaxes about the defect, and isn't melted or annealed with it, so an impurity that was there during growth may be bonded otherwise. Our plane-wave PAW DFT code relaxed each charge at fixed volume and spin, first in r²SCAN (500 eV) from distorted starts and from the neighbouring charges' structures, and then in HSE06 (450 eV) from the best of those, and at some sites also from the bond that two holes make in the cell with nothing added, at the k-point (¼, ¼, ¼), with Γ too for the band edges. Spin–orbit coupling and zero-point motion are left out. Charged cells have Kumagai and Oba's correction, and vertical levels that of Gake et al., both in our own code, with the film's dielectric constants from perturbation theory in r²SCAN, at Γ in one to three of its cells. A carrier that is trapped away from the defect gets a point charge of its own, even in a neutral cell. Where such a neutral has one pair and no spin, the defect's point charge is shifted by the dipole of the ions' moves. With a distant carrier the correction is rough, and can be off by more than the error stated below.", "known_error": "In our tests, mostly on vacancies, H and main-group guests in oxides and nitrides, a site's thermodynamic level in HSE06 moved by 0.05 eV in VASP at the same structures (root mean square), by 0.2 in a cell four times as large, and by 0.2 with 60% more starts, which moved a mean of six sites by 0.1. Most hardly moved, and a few by 1 eV or more. Those starts moved HSE06's vertical levels by 0.4 eV, and formation energies in both HSE06 and r²SCAN by 0.2, apart from two sites in Si₃N₄. Where we compared them, HSE06's gaps of such cells lay from about 1.5 eV under measured ones (SiO₂ and AlN) to about 1 over (Nb₂O₅), so whether a level near an edge is in a real film's gap isn't settled.", "check_against_measurements": "In HSE06, eleven vertical levels in amorphous oxides were 0.9 eV from measured absorption, photoemission and detrapping energies (root mean square), which misses our bar of 0.6, though an absorption also has the attraction that these leave out. The error in a change was 1.2 eV, against 2.1 for predicting none. HSE06's thermodynamic levels in two silicate glasses failed against redox potentials in melts: under 80% of pairs were in order, and changes were worse than predicting none. A melt compensates each charge and these cells don't, and the errors follow the defect's charge, by about 1 eV for each unit.", "definitions": "A level is the Fermi level at which two relaxed charges are equal in energy, whatever barrier lies between them. A vertical level keeps the atoms of its first charge, and has no attraction between electron and hole. Each method's edges are its own highest filled and lowest empty levels of the same cell with nothing added. They can be tail states, and they and the film's own traps can lie on the miscoordinated atoms that a fast quench leaves. U is the level at which a charge gains an electron less that at which it loses one. It is given only at sites where every carrier is on or beside the defect, so its mean needn't be the difference of the mean levels. A carrier counts as spread if under about half of it lies in a sphere of 15 atoms' volume. So small a cell can't hold a shallow, hydrogen-like state. A state with no unpaired electron is spin-restricted. Some vertical levels' final states were also tried with two unpaired electrons, of parallel or opposed spins, and the lowest that is on or beside the defect counts. Each method has its own state of each charge, which is the lowest that it found before any correction, except that one with a spread carrier has to be 0.7 eV lower to count, and one with a carrier trapped elsewhere 0.5 eV. Charges that weren't tried can be lower, as the film itself can trap further carriers. A bond is any contact within 0.45 Å of the covalent radii's sum that no third atom bridges at over 80°. But two cations, or two anions, that have two N or O neighbours in common count as bonded only if they share a filled orbital near the gap. Formation energies have the Fermi level at the method's own valence edge, and exchange atoms with N₂ molecules and O₂ molecules. They leave out what the glass itself gained, where undoing the defect shows a gain. An atom's spin or share is that in its Voronoi cell. Where a state lists contacts between the film's cations, two that have an N or O neighbour in common appear only if they share a filled orbital near the gap. A real bond can be missing from that list.", "charges_tried": ["+1", "0", "−1"], "site": "4 of 6", "place_angstrom": [2.29, 10.34, 1.26], "bonds_of_the_O_that_was_there_in_r2scan": "In at 2.13, In at 2.21, In at 2.22, In at 2.25 Å", "the_host_cells_atoms_by_number_of_bonds_in_r2scan": {"In": {"5": 16, "6": 25, "7": 1}, "O": {"3": 15, "4": 48}}, "structure_before_relaxing_made_from_the_r2scan_host": {"lattice_angstrom": [[11.065, -0.025, -0.082], [-0.024, 11.405, -0.085], [-0.082, -0.088, 11.053]], "positions_angstrom": {"In1": [8.84, 1.53, 5.08], "In2": [5.05, 3.74, 8.71], "In3": [10.46, 8.5, 9.75], "In4": [7.04, 4.01, 0.15], "In5": [0.55, 2.25, 2.66], "In6": [8.77, 4.31, 2.78], "In7": [9.03, 1.55, -0.04], "In8": [5.13, 9.48, 7.34], "In9": [0.95, 8.67, 1.76], "In10": [2.78, 7.56, 5.02], "In11": [10.3, 5.1, -0.12], "In12": [3.5, 0.3, 2.47], "In13": [4.04, 6.33, 2.35], "In14": [6.45, 11.08, 4.79], "In15": [0.79, 10.84, 4.86], "In16": [10.57, 0.5, 8.07], "In17": [8.68, 9.42, 6.64], "In18": [0.68, 5.56, 2.95], "In19": [6.05, 3.69, 5.42], "In20": [9.14, 5.66, 5.47], "In21": [1.12, 0.3, 11.08], "In22": [3.44, 1.23, 5.98], "In23": [7.94, 6.73, 8.48], "In24": [7.13, 9.77, 10.16], "In25": [9.36, 10.49, 2.14], "In26": [3.61, 3.4, 1.03], "In27": [8.83, 3.24, 8.22], "In28": [1.51, 9.59, 7.67], "In29": [0.26, 3.2, 5.63], "In30": [6.09, 9.17, 1.9], "In31": [4.16, 6.69, 7.74], "In32": [2.34, 1.89, 8.66], "In33": [6.37, 7.32, 4.93], "In34": [6.74, 1.19, 2.37], "In35": [3.03, 4.42, 5.59], "In36": [4.85, 0.81, 10.42], "In37": [8.91, 7.4, 1.44], "In38": [6.61, 1.07, 7.85], "In39": [2.28, 6.29, -0.33], "In40": [5.52, 6.6, 10.56], "In41": [0.46, 5.95, 7.73], "In42": [3.27, 9.35, 10.58], "O43": [2.46, 5.11, 1.43], "O44": [6.79, 9.26, 5.71], "O45": [5.92, 10.83, 8.83], "O46": [1.77, 0.32, 7.19], "O47": [2.2, 1.81, 1.49], "O48": [1.46, 8.16, 10.7], "O49": [3.85, 5.66, 9.51], "O50": [8.24, 0.14, 3.56], "O51": [5.25, 4.88, 1.05], "O52": [11.07, 9.81, 3.15], "O53": [3.38, 8.84, 8.47], "O54": [11.06, 6.64, 1.18], "O55": [1.44, 3.82, 3.94], "O56": [8.21, 5.45, 1.16], "O57": [10.47, 10.43, 6.42], "O58": [7.01, 3.02, 7.22], "O59": [8.24, 7.32, 6.39], "O60": [6.63, 5.13, 9.47], "O61": [3.58, 2.87, 10.08], "O62": [9.71, 6.15, 3.46], "O63": [7.8, 11.31, 0.62], "O64": [2.48, 11.9, 4.15], "O65": [3.86, 5.81, 4.33], "O66": [0.76, 5.15, 9.63], "O67": [1.99, 7.34, 3.07], "O68": [10.56, 0.79, 1.21], "O69": [7.02, 8.07, 0.27], "O70": [0.31, 10.41, 9.38], "O71": [11.19, 5.28, 5.73], "O72": [10.65, 3.9, 1.74], "O73": [10.04, 2.18, 6.87], "O74": [2.97, 0.06, 9.98], "O75": [0.15, 7.96, 7.95], "O76": [4.93, 11.21, 6.18], "O77": [8.68, 1.02, 8.98], "O78": [7.92, 2.69, 1.58], "O79": [5.33, 7.76, 3.17], "O80": [5.12, 10.16, 11.28], "O81": [4.01, 7.57, 0.57], "O82": [4.88, 1.68, 1.44], "O83": [0.49, 1.75, 9.63], "O84": [9.27, 5.19, 7.66], "O85": [5.41, 10.93, 2.96], "O86": [4.22, 2.85, 4.88], "O87": [8.98, 3.46, 10.27], "O88": [7.91, 0.17, 6.43], "O89": [4.85, 4.81, 6.9], "O90": [4.44, 1.85, 7.85], "O91": [9.27, 6.75, 10.09], "O92": [8.03, 8.84, 2.69], "O93": [10.06, 9.13, 0.68], "O94": [2.37, 6.24, 6.73], "O95": [9.25, 3.55, 4.64], "O96": [10.9, 1.33, 4.36], "O97": [4.63, 7.86, 6.05], "O98": [5.95, 7.7, 8.6], "O99": [6.3, 2.27, 9.95], "O100": [6.77, 1.96, 4.41], "O101": [7.1, 5.35, 4.65], "O102": [8.53, 9.07, 8.74], "O103": [2.01, 3.03, 6.82], "O104": [1.96, 9.29, 5.66], "N105": [2.29, 10.34, 1.26]}}, "gap_in_hse06_ev": 2.11, "gap_in_r2scan_ev": 1.12, "levels": [{"charges": "+1/0", "above_valence_edge_in_hse06_ev": 2.04, "below_conduction_edge_in_hse06_ev": 0.07, "above_valence_edge_in_r2scan_ev": 0.33, "notes_on_hse06": ["Here a carrier lies mainly on the film's atoms beyond the defect's first neighbours at charge +1, in a trap that the film has anyway or that the defect made."]}, {"charges": "0/−1", "above_valence_edge_in_hse06_ev": 1.3, "below_conduction_edge_in_hse06_ev": 0.81, "above_valence_edge_in_r2scan_ev": 0.67}, {"charges": "+1/−1", "above_valence_edge_in_hse06_ev": 1.67, "below_conduction_edge_in_hse06_ev": 0.44, "above_valence_edge_in_r2scan_ev": 0.5, "notes_on_hse06": ["Here a carrier lies mainly on the film's atoms beyond the defect's first neighbours at charge +1, in a trap that the film has anyway or that the defect made."]}], "vertical_levels": [{"from_charge": "0", "to_charge": "+1", "above_valence_edge_in_hse06_ev": -0.19, "below_conduction_edge_in_hse06_ev": 2.31, "notes_on_hse06": ["Here it lies within the valence band."]}, {"from_charge": "0", "to_charge": "−1", "above_valence_edge_in_hse06_ev": 2.43, "below_conduction_edge_in_hse06_ev": -0.31, "notes_on_hse06": ["Here it lies within the conduction band."]}, {"from_charge": "−1", "to_charge": "0", "above_valence_edge_in_hse06_ev": 0.38, "below_conduction_edge_in_hse06_ev": 1.73}], "states_in_hse06": [{"charge": "+1", "unpaired_electrons": 0, "carriers": "some trapped elsewhere in the film", "lowest_of_the_charges_tried_at_fermi_levels": "below 1.67 eV", "formation_energy_in_hse06_ev": 2.85, "formation_energy_in_r2scan_ev": 4.48, "correction_included_in_hse06_ev": 0.14, "bonds_of_the_added_N": "In at 2.11, In at 2.12, In at 2.14, In at 2.16 Å", "new_bonds_between_anions": ["O86–O100 at 1.44 Å"], "trapped_pairs": [{"what": "two holes, in a new bond", "mainly_on": [{"atom": "O86", "from_the_added_atom_angstrom": 5.3, "bonds": "O at 1.44, In at 2.21, In at 2.22 Å"}, {"atom": "O100", "from_the_added_atom_angstrom": 6.0, "bonds": "O at 1.44, In at 2.16, In at 2.28 Å"}]}], "other_minima": [{"uncorrected_energy_over_this_in_hse06_ev": 0.81, "unpaired_electrons": 0, "carriers": "on or beside the defect"}, {"uncorrected_energy_over_this_in_hse06_ev": 1.43, "unpaired_electrons": 2}], "unpaired_electrons_tried_in_either_method": [0, 2], "starts": {"HSE06": 3, "r²SCAN": 15}, "largest_force_ev_per_angstrom": 0.036, "relaxed_positions_of_atoms_that_moved_over_0.15_angstrom": {"In1": [9.02, 1.32, 5.24], "In2": [5.28, 3.5, 8.69], "In4": [6.83, 4.16, 0.33], "In6": [8.69, 4.41, 2.92], "In7": [8.71, 1.73, 0.0], "In8": [5.14, 9.35, 7.58], "In9": [0.85, 8.71, 1.86], "In12": [3.42, 0.19, 2.39], "In14": [6.58, 10.57, 4.72], "In16": [10.52, 0.41, 8.25], "In17": [8.95, 9.35, 6.5], "In19": [6.74, 3.93, 5.74], "In20": [9.21, 5.76, 5.6], "In22": [3.64, 0.93, 6.01], "In23": [8.0, 6.91, 8.36], "In24": [7.75, 10.04, 10.15], "In25": [9.2, 10.66, 2.09], "In26": [3.49, 3.36, 0.9], "In27": [9.04, 3.52, 8.06], "In28": [1.67, 9.64, 7.65], "In29": [0.5, 3.02, 5.84], "In30": [6.01, 9.33, 1.73], "In31": [4.26, 6.38, 7.4], "In32": [2.5, 1.77, 8.68], "In33": [6.08, 7.23, 4.61], "In34": [6.52, 1.37, 2.53], "In35": [3.31, 4.19, 5.26], "In36": [4.99, 0.66, 10.56], "In37": [8.67, 7.59, 1.1], "In38": [6.69, 0.78, 7.85], "In40": [5.38, 6.82, 10.25], "In41": [0.83, 5.94, 7.79], "In42": [3.01, 9.43, 10.69], "O44": [7.16, 8.78, 5.52], "O45": [6.04, 10.67, 9.04], "O46": [2.02, 0.25, 7.2], "O47": [2.08, 1.92, 1.52], "O48": [1.29, 8.05, 10.86], "O49": [3.68, 5.88, 9.24], "O50": [8.06, 0.36, 3.65], "O51": [5.05, 4.77, 1.23], "O52": [10.78, 9.83, 3.18], "O53": [3.41, 8.95, 8.64], "O54": [10.71, 6.86, 1.38], "O55": [1.43, 3.89, 4.09], "O57": [10.56, 10.61, 6.36], "O58": [7.18, 2.71, 7.42], "O59": [9.36, 7.37, 6.74], "O60": [6.39, 5.1, 9.62], "O61": [3.59, 3.09, 9.91], "O62": [10.07, 5.71, 3.83], "O63": [7.55, 11.47, 0.78], "O64": [2.56, 11.78, 4.2], "O65": [4.12, 5.81, 4.25], "O68": [10.33, 0.96, 1.21], "O69": [6.9, 8.27, 0.0], "O71": [10.64, 4.59, 6.79], "O73": [10.06, 2.03, 6.97], "O74": [3.02, 0.23, 10.07], "O75": [0.65, 7.89, 8.12], "O76": [5.18, 10.92, 6.23], "O77": [8.65, 0.5, 9.26], "O78": [7.77, 2.84, 1.72], "O79": [5.13, 7.94, 2.97], "O80": [4.73, 10.28, 11.54], "O81": [3.94, 7.52, 0.44], "O84": [7.97, 5.13, 7.21], "O86": [4.43, 2.42, 4.57], "O87": [9.0, 3.52, 10.11], "O88": [7.92, -0.07, 6.36], "O89": [4.97, 4.52, 6.75], "O90": [4.64, 1.64, 7.84], "O92": [7.91, 8.97, 2.53], "O93": [9.59, 9.42, 0.31], "O94": [2.38, 5.96, 6.39], "O95": [8.59, 3.31, 4.76], "O98": [5.97, 7.51, 8.28], "O99": [6.38, 2.21, 10.2], "O100": [5.86, 2.47, 4.41], "O101": [7.28, 5.59, 4.49], "O102": [8.64, 9.03, 8.58], "O103": [2.38, 2.86, 6.65], "O104": [1.84, 9.17, 5.62], "N105": [1.99, 10.39, 1.28]}}, {"charge": "0", "unpaired_electrons": 1, "carriers": "on or beside the defect", "formation_energy_in_hse06_ev": 4.89, "formation_energy_in_r2scan_ev": 4.81, "bonds_of_the_added_N": "In at 2.14, In at 2.21, In at 2.21, In at 2.39 Å", "atoms_with_most_spin": [{"atom": "N105", "spin": 0.78}], "other_minima": [{"uncorrected_energy_over_this_in_hse06_ev": 0.71, "unpaired_electrons": 1, "carriers": "some spread over the cell"}], "unpaired_electrons_tried_in_either_method": [1], "starts": {"HSE06": 2, "r²SCAN": 13}, "largest_force_ev_per_angstrom": 0.032}, {"charge": "−1", "unpaired_electrons": 0, "lowest_of_the_charges_tried_at_fermi_levels": "above 1.67 eV", "formation_energy_in_hse06_ev": 6.19, "formation_energy_in_r2scan_ev": 5.48, "correction_included_in_hse06_ev": 0.12, "bonds_of_the_added_N": "In at 2.10, In at 2.14, In at 2.14, In at 2.17 Å", "unpaired_electrons_tried_in_either_method": [0], "starts": {"HSE06": 1, "r²SCAN": 7}, "largest_force_ev_per_angstrom": 0.018}]}